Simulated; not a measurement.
{"formula": "InSe", "space_group": "R3m", "property": "Seebeck coefficient against doping and temperature", "of": {"carriers": "holes"}, "method": {"name": "Boltzmann equation at a constant relaxation time, on r²SCAN's bands with spin–orbit coupling and without rVV10", "program": "The DFT code and BoltzTraP2 26.3.1", "known_error": "In our tests on 18 doped crystals with gaps under 1 eV in r²SCAN, it missed 76 measured coefficients by 24 μV/K in the median, and nine in ten by under 100. Our checks add no k-points between the lines that a note describes, so a value can occasionally be off by several times what they show, above all where many bands cross near an edge, as in a supercell."}, "notes": ["Each mass is that of one parabolic band with as many holes and the same conductivity or Seebeck coefficient. Those are of the holes alone, and count the undoped crystal's own among them.", "The values without an axis are for grains of all orientations side by side.", "While one sign of carrier conducts, the coefficient depends on how the relaxation time changes with energy, and not on its length. The second set of values has scattering in proportion to the density of states, which in doped crystals missed measurements by more, nearly always falling short, and sometimes had the wrong sign.", "The highest power factor is sought among the dopings of 10¹⁷ to 10²¹ per cm³ that give the coefficient the carriers' own sign, and leave the Fermi level within 0.5 eV of the gap.", "Doping only moves the Fermi level in the static crystal's bands, which is crude at 10²¹ per cm³. Phonon drag and polarons are left out, and whether the crystal can be so doped or so heated isn't calculated."], "caution": "Some of these results are doubtful; see the notes after them.", "structure": {"cell": {"a": 4.019, "c": 25.252}, "sites": [["In", "3a", 0, 0, 0], ["In", "3a", 0, 0, 0.1103], ["Se", "3a", 0, 0, 0.2832], ["Se", "3a", 0, 0, 0.4938]], "relaxed_in": "r²SCAN+rVV10", "starting_structure": "a calculated one from the Materials Project"}, "values": {"net_doping_per_cm3": [1e+18, 1e+19, 1e+20, 1e+21], "seebeck_coefficient_microvolt_per_K": {"300 K": [418, 227, 78, 20], "600 K": [513, 317, 141, 40], "900 K": [523, 372, 187, 60]}, "seebeck_coefficient_with_scattering_by_density_of_states_microvolt_per_K": {"300 K": [363, 175, 44, 5], "600 K": [455, 261, 92, 10], "900 K": [185, 310, 132, 18]}, "seebeck_coefficient_by_axis_microvolt_per_K": {"a": {"300 K": [438, 248, 99, 28], "600 K": [545, 349, 171, 56], "900 K": [476, 409, 223, 83]}, "c": {"300 K": [414, 223, 74, 16], "600 K": [506, 310, 134, 32], "900 K": [536, 363, 177, 48]}}, "conductivity_over_relaxation_time_1e18_per_ohm_m_s": {"300 K": [0.094, 0.9, 7.3, 42], "600 K": [0.077, 0.76, 6.7, 42], "900 K": [0.07, 0.66, 6.1, 41]}, "conductivity_over_relaxation_time_by_axis_1e18_per_ohm_m_s": {"a": {"300 K": [0.019, 0.19, 1.9, 21], "600 K": [0.019, 0.19, 2.0, 21], "900 K": [0.022, 0.2, 2.0, 21]}, "c": {"300 K": [0.24, 2.3, 18, 85], "600 K": [0.19, 1.9, 16, 83], "900 K": [0.17, 1.6, 14, 80]}}, "undoped_seebeck_coefficient_microvolt_per_K": {"600 K": -296, "900 K": -208}, "undoped_seebeck_coefficient_with_scattering_by_density_of_states_microvolt_per_K": {"600 K": -672, "900 K": -457}, "undoped_seebeck_coefficient_by_axis_microvolt_per_K": {"a": {"600 K": -611, "900 K": -419}, "c": {"600 K": -20, "900 K": -9}}, "undoped_conductivity_over_relaxation_time_1e18_per_ohm_m_s": {"600 K": 0.0012, "900 K": 0.029}, "undoped_conductivity_over_relaxation_time_by_axis_1e18_per_ohm_m_s": {"a": {"600 K": 0.00082, "900 K": 0.021}, "c": {"600 K": 0.0019, "900 K": 0.044}}, "undoped_carriers_of_each_sign_per_cm3": {"600 K": 4200000000000000.0, "900 K": 1.2e+17}, "fermi_level_below_the_valence_band_top_eV": {"300 K": [-0.06, 0.0, 0.12, 0.46], "600 K": [-0.19, -0.06, 0.09, 0.45], "900 K": [-0.33, -0.15, 0.06, 0.44]}, "conductivity_mass_in_electron_masses": {"300 K": [0.3, 0.31, 0.39, 0.67], "600 K": [0.37, 0.37, 0.42, 0.68], "900 K": [0.42, 0.43, 0.46, 0.69]}, "seebeck_mass_in_electron_masses": {"300 K": [0.55, 0.56, 0.59, 0.66], "600 K": [0.58, 0.58, 0.6, 0.67], "900 K": [0.6, 0.6, 0.62, 0.67]}, "highest_power_factor_over_relaxation_time_1e10_W_per_m_K2_s": {"300 K": 5.4, "600 K": 13, "900 K": 22}, "doping_at_that_power_factor_per_cm3": {"300 K": 3e+19, "600 K": 9e+19, "900 K": 2e+20}, "seebeck_coefficient_at_that_power_factor_microvolt_per_K": {"300 K": 146, "600 K": 148, "900 K": 152}, "gap_of_these_bands_eV": 0.81}, "ground_state": {"method": "r²SCAN+rVV10", "program": "dft", "energy_above_hull_meV_per_atom": 0, "magnetic_order": "none"}, "notes_on_the_results": {"notes": ["The undoped crystal's own electrons and holes change the coefficient by 10 μV/K or more up to 10¹⁸ per cm³ at 900 K, and the second set's often at heavier doping and lower temperature too. Those values hang on the gap, and on giving electrons and holes the same relaxation time. r²SCAN usually makes a gap too narrow. HSE06 gives these bands a gap of 1.13 eV.", "The bands have a gap of 0.81 eV, against a gap of 0.84 eV without spin–orbit coupling.", "Within 0.3 eV of their top, the valence bands have maxima at the zone-boundary point k = (0, 0, 1.5) (one valley). Here k is in the reciprocal axes of the conventional cell. Valleys with a barrier of under 15 meV between them count as one. Where two bands cross, the interpolation can make the crossing look like a valley.", "The sums count the calculated bands' states within 1.2 eV of the band edges, with BoltzTraP2's limit on the Fermi function's argument (fd._FD_XMAX) set to 60. For the second set, our script finds the mean squared velocity at each energy in bins of 0.005 meV, on up to eight randomly shifted k-meshes.", "BoltzTraP2 interpolated the bands from 628 k-points that symmetry leaves distinct, and misses further points near the edges by about 1 meV. The crystal's lattice planes lie up to 8.4 Å apart, so each k-point near a band edge was put on a line of 16 across the zone, at right angles to those planes. As a check, the sums were repeated with lines of half as many, and with a Fourier series that is smoother from one line to the next, each time with other random shifts. That changes the given tables of Seebeck coefficients and conductivities by 1% or less, with a coefficient's size taken as at least 86 μV/K and at most 500.", "The undoped values hang on the gap, and the coefficient above all on the assumption that electrons and holes have the same relaxation time. At 600 K they hold only for a perfect crystal, since a real one's defects can outnumber so few carriers. At 300 K so few carriers cross the gap that they aren't given.", "The remaining notes are on the crystal's structure and ground state.", "At its size, the gap in r²SCAN+rVV10 is typically 20 to 40% too narrow, by our tests, and can be under half the real one."]}, "run_times": {"this_property": ["r²SCAN single point, 2 runs (4 atoms): 4 s (100 k-points) and 7 s (392 k-points) on 4 vCPUs (AMD EPYC).", "r²SCAN single point with band energies, 2 runs (4 atoms, 242 k-points): 9 s (bands at 16 k-points) and 15 s (bands at 150 k-points) on 4 vCPUs (AMD EPYC).", "r²SCAN+SOC single point with band energies, 7 runs (4 atoms, 196 k-points): from 26 s (bands at 3 k-points) to 3.2 min (bands at 174 k-points) on 4 vCPUs, summing to 11 min.", "BoltzTraP2, band interpolation and Boltzmann transport, 3 runs (4 atoms, 6 bands): from 18 s to 53 s (both of those: 628 irreducible k-points) on 4 vCPUs (AMD EPYC), summing to 1.8 min.", "BoltzTraP2, band interpolation and search for valleys (4 atoms, 6 bands, 112 irreducible k-points): 20 s on 4 vCPUs (Intel Xeon).", "Together these used 57 vCPU-minutes."]}}